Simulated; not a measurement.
{"formula": "RbDy2CuSeS3", "space_group": "Cmcm", "property": "refractive index and optical absorption", "method": {"name": "r²SCAN by independent particles, moved to HSE06's gap, without excitons, local fields, phonons or spin–orbit coupling", "program": "our DFT code", "known_error": "We have no test with 4f electrons held in the core, and in our tests on 54 other crystals with direct gaps over 1.2 eV, it missed the refractive index measured below the gap by 3% on average."}, "notes": ["The 4f electrons of Dy are held in the core, so every transition from or to them is missing, and the real crystal can absorb light below these onsets.", "The onsets share the error of HSE06's gap. In our tests on 80 compounds of Cu or Ag, HSE06 missed the measured gap by 0.35 eV on average, and was usually too narrow.", "Coordinates of k are in the reciprocal axes of the conventional cell.", "The remaining notes are on the crystal's structure and ground state.", "Dy is calculated as trivalent, with its 4f electrons held in the core, so their moment and levels are left out. Its PAW file is pslibrary's, regenerated with an added f projector that was set by agreement with VASP.", "r²SCAN puts Cu's and Ag's filled d levels too high, so such a compound's gap is typically 0.6 to 1.1 eV too narrow, and can close."], "caution": "Some of these results are doubtful; see the notes after them.", "structure": {"cell": {"a": 4.009, "b": 13.814, "c": 13.879}, "sites": [["Rb", "4c", 0, 0.1165, 0.25], ["Dy", "8f", 0, 0.3661, 0.0583], ["Cu", "4c", 0, 0.8318, 0.25], ["Se", "4c", 0, 0.4316, 0.25], ["S", "4a", 0, 0, 0], ["S", "8f", 0, 0.2572, 0.6077]], "relaxed_in": "r²SCAN", "starting_structure": "a calculated one from the Open Quantum Materials Database"}, "values": {"refractive_index_at_long_wavelengths": 2.4, "electronic_permittivity": 5.76, "refractive_index_at_589_nm": 2.59, "refractive_index_at_589_nm_by_polarisation": {"along a": 2.58, "along b": 2.5, "along c": 2.69}, "birefringence_at_long_wavelengths": 0.152, "birefringence_at_589_nm": 0.191, "abbe_number": null, "onset_of_direct_absorption_at_1_per_μm_eV": 2.17, "onset_above_band_gap_eV": 0.45, "onset_of_direct_absorption_at_10_per_μm_eV": 3.56, "direct_absorption_at_589_nm_per_μm": 0.77, "efficiency_of_an_ideal_solar_cell_0.5_μm_thick_by_direct_absorption_percent": 10.9}, "ground_state": {"method": "r²SCAN", "program": "our DFT code", "energy_above_hull_meV_per_atom": 7, "magnetic_order_without_4f_moments": "none"}, "notes_on_the_results": {"notes": ["Every transition is moved up by 0.70 eV, which makes the least direct gap 1.85 eV, as in HSE06. The band gap in HSE06 is 1.72 eV, and without phonons nothing is absorbed between the two.", "The transition across r²SCAN's least direct gap, at the zone-boundary point k = (0, 1, 0), is forbidden or nearly so: its Kane energy 2|p|²/m is under 0.01 eV. The first transition at that point whose mean Kane energy is 1 eV or more lies 2.19 eV higher.", "Direct absorption that is under 1 per μm, but can still matter in a thick piece, begins at the least direct gap of 1.85 eV.", "Some polarisation reaches 1 per μm at 2.08 eV, but from 2.63 to 3.19 eV none does, and only at 3.33 eV do they all. By axis, it is first reached at 2.23 eV along a, 2.08 eV along b and 3.33 eV along c. In between, the strongest absorption falls back to 0.71 per μm, at 3.14 eV.", "Up to 9 eV, the mean ε₂, smoothed by 0.1 eV, has peaks of 0.24 at 2.3 eV, 7.8 at 4.1 eV and 6.5 at 8.4 eV.", "Light of 589 nm lies above the direct gap, so the index there is the real part of a complex one, which we haven't tested and which can change fast with the wavelength. The mean index rises by 0.0939 from 656 to 486 nm, for an Abbe number of 16.9, which doesn't count, since the crystal absorbs at or near those wavelengths.", "Sunlight (AM1.5G) offers 21.9 mA/cm² above the band gap of 1.72 eV, of which a film 500 nm thick on a mirror, with no reflection at its front, absorbs 8.5 by direct transitions. With only the radiative loss of a perfect absorber with that gap, a film's efficiency would be 10.9%.", "A weaker band lies below the main absorption, and the onset at 1 per μm may be either's."]}, "run_times": {"this_property": ["Our DFT code, HSE06 single point with band energies (16 atoms, 40 k-points, bands at 2 k-points): 2.9 min on 32 vCPUs (Intel Xeon).", "Our DFT code, r²SCAN single point with independent-particle optics (16 atoms, 48 k-points, 24-point k-mesh for the optics, 175 bands, k·p interpolation between the k-points): 3.4 min on 4 vCPUs (Intel Xeon).", "Our DFT code, r²SCAN single point with independent-particle optics (16 atoms, 48 k-points, 1 k-point for the optics, 44 empty bands): 54 s on 4 vCPUs (Intel Xeon).", "Together these used 1.8 vCPU-hours."]}}